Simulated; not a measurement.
{"formula": "ZrNiB4", "space_group": "Pbam", "property": "optical response and colour of a metal", "method": {"name": "r²SCAN", "program": "dft", "known_error": "In our tests on 21 metals, its reflectance near 633 nm missed the measured one by 4 percentage points in the median, but by 19 to 28 in copper, TiN and AuAl₂, and in an earlier test by 38 in VN."}, "notes": ["The spectrum is that of independent particles, without local fields or spin–orbit coupling. The free electrons' damping isn't calculated, but taken as 0.1 eV. The transitions between bands are smeared by 0.1 eV, and their lifetimes, which would smooth peaks and dips, are left out.", "A reflectance is a flat surface's at normal incidence, and the colour is that of its mirror reflection in daylight. They and ε are means over polarisations. The film is free-standing and has that mean ε, and the sunlight is AM1.5G. The sphere is far smaller than the wavelength, and a value for a range is a mean over photon energy. The dip is the lowest clear local minimum from 390 to 750 nm, and its place is only rough.", "The lowest plasmon is taken as the first energy at which ε₁ rises through zero with an ε₂ under 2, or under 5 if that zero is sharp. The strongest peak of energy loss can lie far higher. Over 8 eV ε₁ often grazes zero, so the plasmon can be many eV wide, and another zero could have counted. Its energy hasn't been tested against measurement."], "structure": {"cell": {"a": 5.785, "b": 11.223, "c": 3.277}, "sites": [["Zr", "4g", 0.1256, 0.1516, 0], ["Ni", "4g", 0.133, 0.4116, 0], ["B", "4h", 0.0266, 0.6937, 0.5], ["B", "4h", 0.1165, 0.5484, 0.5], ["B", "4h", 0.1336, 0.9679, 0.5], ["B", "4h", 0.2122, 0.8133, 0.5]], "relaxed_in": "r²SCAN", "starting_structure": "a calculated one from the Alexandria database"}, "values": {"unscreened_plasma_energy_of_free_electrons_eV": 3.04, "least_unscreened_plasma_energy_over_polarisations_eV": 2.62, "polarisation_of_plasmon_and_onset": "along c", "lowest_plasmon_eV": 21.72, "interband_onset_eV": null, "reflectance_percent": {"450 nm": 39, "550 nm": 44, "633 nm": 47, "650 nm": 47}, "permittivity_at_633_nm": {"ε1": 2.4, "ε2": 16}, "dip_in_reflectance": {"wavelength_nm": 450, "reflectance_percent": 39}, "interband_ε2": {"0.5 eV": 67, "0.75 eV": 42, "1 eV": 29, "1.25 eV": 25, "1.5 eV": 20, "2 eV": 15, "3 eV": 12, "5 eV": 10}, "colour_CIELAB": {"L*": 72, "a*": 0, "b*": 6, "C*": 6}, "sunlight_absorbed_by_an_opaque_piece_percent": 48, "daylight_through_a_10_nm_film_percent": 31, "width_of_hyperbolic_range_eV": 0.0, "absorption_of_a_small_sphere_in_water_um2_per_um3": {"400 to 700 nm": 15, "700 to 1350 nm": 6.3}, "mean_interband_ε2_from_800_to_2500_nm": 34}, "ground_state": {"method": "r²SCAN", "program": "dft", "energy_above_hull_meV_per_atom": 8, "magnetic_order": "none"}, "notes_on_the_results": {"notes": ["The free electrons' plasma energy is 3.04 eV (2.8 along a, 2.6 along b and 3.6 along c). The plasmon is given for light polarised along c, where the crystal conducts best. That polarisation's ε₁ first rises through zero at 1.53 eV, but with an ε₂ of 21 that is too damped to count as a plasmon. The lowest zero that is sharp, or has little loss, is the plasmon at 21.72 eV.", "Up to 8 eV, the mean ε₂ of the transitions between bands has a local peak of 14 at 4.0 eV. For light polarised along c, the ε₂ of the transitions between bands is already over 1 at 0.3 eV, the lowest energy that is looked at, so no onset is given. A clear window, in which it stays under 1 just above the plasmon, is looked for only where the plasmon lies under 5 eV.", "At 633 nm, depending on the polarisation, it reflects 46% along a, 43% along b and 52% along c, a contrast of 9 points.", "The absorption of a small sphere of it in water has no strong, clear peak between 0.5 and 5 eV, but rises to 45 μm² per μm³ by 5 eV. The sphere's plasmon needs ε₁ near −3.5 and a small ε₂.", "From 4.31 eV to 6.52 eV, ε₁ is negative for one polarisation and positive for another, and that is the widest of several such stretches. But to count as hyperbolic it has to be larger in size than ε₂ in both, and no such range is 0.05 eV wide. Within that stretch it comes nearest at 5.85 eV, where ε is 1.4 + 7.5i along a, 1.7 + 7.3i along b and −1.6 + 7.3i along c."]}, "run_times": {"this_property": ["r²SCAN single point with independent-particle optics (24 atoms, 288 k-points, 144-point k-mesh for the optics, 201 bands, k·p interpolation between the k-points): 37 s on 16 vCPUs (AMD EPYC)."]}}